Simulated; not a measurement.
{"formula": "Ru2ZnSi2", "space_group": "P4/mbm", "property": "Mössbauer parameters", "of": {"nucleus": "99Ru"}, "method": {"name": "r²SCAN", "program": "dft", "known_error": "In our tests its isomer shifts missed 11 measured ones by 0.06 mm/s on average, of a range of 1.9."}, "notes": ["The parameters are for atoms at rest. Velocities are for the γ ray of 89.4 keV. The coupling is eQVzz, for the excited level's tabulated quadrupole moment Q of +231 mb (Stone, IAEA, INDC(NDS)-0833, 2021).", "The isomer shift is against Ru metal, from the density at the nucleus by a straight line that is fitted to the measured shifts of 11 sites. Four of those are complex ions, which we calculated in salts of our own choice. We haven't compared this nucleus's calculated couplings with measured ones.", "Where the asymmetry is near 1, the signs and Vzz's axis say little."], "values": {"sites": {"Ru": {"isomer_shift_mm_per_s": -0.39, "quadrupole_coupling_mm_per_s": 0.26, "Vzz_1e21_V_per_m2": 3.4, "asymmetry": 0.95, "Vzz_axis": "at right angles to c"}}}, "structure": {"cell": {"a": 6.855, "c": 2.882}, "sites": [["Ru", "4g", 0.1514, 0.6514, 0], ["Zn", "2a", 0, 0, 0], ["Si", "4h", 0.3566, 0.8566, 0.5]], "relaxed_in": "r²SCAN", "starting_structure": "a calculated one from the Alexandria database"}, "ground_state": {"method": "r²SCAN", "program": "dft", "energy_above_hull_meV_per_atom": 109, "magnetic_order": "none"}, "notes_on_the_results": {"notes": ["By Löwdin's projections, Ru's d orbitals hold 7.70 electrons, and dxy + dx²−y² − (dxz + dyz)/2 − dz² is −0.23, with z along the axis of Vzz. These counts move charge from anions to cations, so they compare only between sites with like neighbours, and to about 0.03 electron. A positive imbalance makes Vzz more positive, but uneven p orbitals, which aren't counted, often outweigh it."]}, "run_times": {"this_property": ["r²SCAN single point with electric field gradients (10 atoms, 2,916 k-points): 23 s on 16 vCPUs (Intel Xeon).", "r²SCAN single point with electric field gradients (10 atoms, 1,372 k-points): 36 s on 4 vCPUs (Intel Xeon).", "r²SCAN single point (10 atoms, 600 k-points): 30 s on 4 vCPUs (Intel Xeon).", "Together these used 11 vCPU-minutes."]}}